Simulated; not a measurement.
{"formula": "AgInS2", "space_group": "Pna2_1", "property": "Seebeck coefficient against doping and temperature", "of": {"carriers": "holes"}, "method": {"name": "Boltzmann equation at a constant relaxation time, on HSE06's bands with spin–orbit coupling, as our own script fitted them to its levels and r²SCAN's", "program": "The DFT code and BoltzTraP2 26.3.1", "known_error": "In our tests on 16 doped crystals with gaps under 1 eV in r²SCAN, it missed 66 measured coefficients by 20 μV/K in the median, and nine in ten by under 70. Our checks add no k-points between the lines that a note describes, so a value can occasionally be off by several times what they show, above all where many bands cross near an edge, as in a supercell."}, "notes": ["Each mass is that of one parabolic band with as many holes and the same conductivity or Seebeck coefficient.", "The values without an axis are for grains of all orientations side by side.", "While one sign of carrier conducts, the coefficient depends on how the relaxation time changes with energy, and not on its length. The second set of values has scattering in proportion to the density of states, which in doped crystals missed measurements by more, nearly always falling short, and sometimes had the wrong sign.", "Doping only moves the Fermi level in the static crystal's bands, which is crude at 10²¹ per cm³. Phonon drag and polarons are left out, and whether the crystal can be so doped or so heated isn't calculated.", "The remaining notes are on the crystal's structure and ground state.", "r²SCAN puts Cu's and Ag's filled d levels too high, so such a compound's gap is typically 0.6 to 1.1 eV too narrow, and can close."], "values": {"net_doping_per_cm3": [1e+18, 1e+19, 1e+20, 1e+21], "seebeck_coefficient_microvolt_per_K": {"300 K": [531, 338, 178, 72], "600 K": [671, 474, 284, 122], "900 K": [733, 535, 340, 158]}, "seebeck_coefficient_with_scattering_by_density_of_states_microvolt_per_K": {"300 K": [439, 245, 87, 36], "600 K": [567, 370, 187, 64], "900 K": [640, 444, 252, 92]}, "seebeck_coefficient_by_axis_microvolt_per_K": {"a": {"300 K": [497, 303, 146, 63], "600 K": [637, 440, 255, 111], "900 K": [711, 513, 320, 148]}, "b": {"300 K": [575, 380, 205, 72], "600 K": [689, 491, 297, 120], "900 K": [738, 540, 343, 154]}, "c": {"300 K": [577, 383, 211, 80], "600 K": [702, 504, 310, 134], "900 K": [754, 556, 359, 170]}}, "conductivity_over_relaxation_time_1e18_per_ohm_m_s": {"300 K": [0.026, 0.25, 2.2, 19], "600 K": [0.02, 0.2, 2.0, 18], "900 K": [0.018, 0.18, 1.7, 15]}, "conductivity_over_relaxation_time_by_axis_1e18_per_ohm_m_s": {"a": {"300 K": [0.044, 0.42, 3.1, 19], "600 K": [0.026, 0.26, 2.4, 17], "900 K": [0.02, 0.19, 1.9, 15]}, "b": {"300 K": [0.017, 0.17, 1.7, 18], "600 K": [0.017, 0.17, 1.7, 16], "900 K": [0.015, 0.15, 1.5, 14]}, "c": {"300 K": [0.017, 0.17, 1.7, 20], "600 K": [0.018, 0.18, 1.9, 19], "900 K": [0.018, 0.18, 1.8, 17]}}, "undoped_seebeck_coefficient_microvolt_per_K": {"900 K": -703}, "undoped_seebeck_coefficient_with_scattering_by_density_of_states_microvolt_per_K": {"900 K": -890}, "undoped_seebeck_coefficient_by_axis_microvolt_per_K": {"a": {"900 K": -671}, "b": {"900 K": -720}, "c": {"900 K": -718}}, "undoped_conductivity_over_relaxation_time_1e18_per_ohm_m_s": {"900 K": 0.00028}, "undoped_conductivity_over_relaxation_time_by_axis_1e18_per_ohm_m_s": {"a": {"900 K": 0.00028}, "b": {"900 K": 0.00027}, "c": {"900 K": 0.00031}}, "undoped_carriers_of_each_sign_per_cm3": {"900 K": 1800000000000000.0}, "fermi_level_below_the_valence_band_top_eV": {"300 K": [-0.09, -0.03, 0.04, 0.18], "600 K": [-0.26, -0.14, -0.01, 0.16], "900 K": [-0.45, -0.27, -0.09, 0.13]}, "conductivity_mass_in_electron_masses": {"300 K": [1.1, 1.1, 1.3, 1.5], "600 K": [1.4, 1.4, 1.4, 1.6], "900 K": [1.6, 1.6, 1.6, 1.8]}, "seebeck_mass_in_electron_masses": {"300 K": [1.3, 1.4, 1.7, 2.5], "600 K": [2.0, 2.0, 2.1, 2.3], "900 K": [2.1, 2.1, 2.2, 2.2]}, "highest_power_factor_over_relaxation_time_1e10_W_per_m_K2_s": {"300 K": 10, "600 K": 27, "900 K": 38}, "doping_at_that_power_factor_per_cm3": {"300 K": 6e+20, "600 K": 7e+20, "900 K": 9e+20}, "seebeck_coefficient_at_that_power_factor_microvolt_per_K": {"300 K": 96, "600 K": 142, "900 K": 166}, "with_a_coefficient_of_at_least_100_microvolt_per_K": {"highest_power_factor_over_relaxation_time_1e10_W_per_m_K2_s": {"300 K": 10}, "doping_at_that_power_factor_per_cm3": {"300 K": 5e+20}, "seebeck_coefficient_at_that_power_factor_microvolt_per_K": {"300 K": 101}}, "gap_of_these_bands_eV": 1.61}, "structure": {"cell": {"a": 7.049, "b": 8.297, "c": 6.744}, "sites": [["Ag", "4a", 0.0883, 0.124, 0], ["In", "4a", 0.0771, 0.6258, -0.0046], ["S", "4a", 0.0719, 0.6217, 0.3637], ["S", "4a", 0.0892, 0.1285, 0.3786]], "relaxed_in": "r²SCAN", "starting_structure": "a measured one from the Crystallography Open Database"}, "ground_state": {"method": "r²SCAN", "program": "dft", "energy_above_hull_meV_per_atom": 0, "magnetic_order": "none"}, "notes_on_the_results": {"notes": ["The bands are r²SCAN's, corrected by a fit to HSE06's own levels at 36 k-points. Near the edges the fit misses a point that is left out of it by about 3 meV, on average.", "The bands have a gap of 1.61 eV, against a gap of 0.95 eV in r²SCAN with spin–orbit coupling.", "Within 0.3 eV of their top, the valence bands have maxima at Γ (one valley), at Γ (one valley, 0.06 eV lower) and at Γ (one valley, 0.09 eV lower).", "The sums count the calculated bands' states within 1.2 eV of the band edges, with BoltzTraP2's limit on the Fermi function's argument (fd._FD_XMAX) set to 60. For the second set, our script finds the mean squared velocity at each energy in bins of 0.005 meV, on up to eight randomly shifted k-meshes.", "BoltzTraP2 interpolated the bands from 355 k-points that symmetry leaves distinct, and misses further points near the edges by about 1 meV. The crystal's lattice planes lie up to 8.3 Å apart, so each k-point near a band edge was put on a line of 12 across the zone, at right angles to those planes. As a check, the sums were repeated with lines of half as many, and with a Fourier series that is smoother from one line to the next, each time with other random shifts. That changes the given tables of Seebeck coefficients and conductivities by 3% or less, with a coefficient's size taken as at least 86 μV/K and at most 500.", "The undoped values hang on the gap, and the coefficient above all on the assumption that electrons and holes have the same relaxation time. At 900 K they hold only for a perfect crystal, since a real one's defects can outnumber so few carriers. At 300 and 600 K so few carriers cross the gap that they aren't given.", "The highest power factor is sought among the dopings of 10¹⁷ to 10²¹ per cm³ that give the coefficient the carriers' own sign, and leave the Fermi level within 0.5 eV of the gap. At 300 K its coefficient is under 100 μV/K in size, so the carriers' own conduction of heat would leave a poor thermoelectric."]}, "run_times": {"this_property": ["r²SCAN+SOC single point with band energies, 8 runs (16 atoms, 48 k-points): from 37 s (bands at 6 k-points) to 2.5 min (bands at 88 k-points) on 16 vCPUs, summing to 11 min.", "Gaussian-process model of a hybrid's correction to the bands, 3 runs: 1 s each on 4 vCPUs (AMD EPYC), summing to 3 s.", "HSE06+SOC single point with band energies, 3 runs (16 atoms, 12 k-points, light settings): from 3.2 min (bands at 9 k-points) to 3.8 min (bands at 12 k-points) on 32 vCPUs (AMD EPYC), summing to 11 min.", "BoltzTraP2, band interpolation and Boltzmann transport, 3 runs (16 atoms, 18 bands): from 20 s (355 irreducible k-points) to 29 s (248 irreducible k-points) on 4 vCPUs (AMD EPYC), summing to 75 s.", "BoltzTraP2, band interpolation and search for valleys (16 atoms, 18 bands, 98 irreducible k-points): 6 s on 4 vCPUs (AMD EPYC).", "Together these used 8.9 vCPU-hours."]}}